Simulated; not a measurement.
{"formula": "Fr2AgAmCl6", "space_group": "Fm-3m", "property": "refractive index and optical absorption", "method": {"name": "r²SCAN+rVV10 by independent particles, moved to HSE06's gap, without excitons, local fields, phonons or spin–orbit coupling", "program": "dft", "known_error": "We have no test on magnets, and in our tests on 54 other crystals with direct gaps over 1.2 eV, it missed the refractive index measured below the gap by 3% on average."}, "notes": ["Spin–orbit coupling, which is left out, splits a partly filled f shell, and may change the gap and this spectrum markedly.", "The onsets share the error of HSE06's gap. We have no test on such magnets, and in our tests on four magnetic dioxides of actinides HSE06 missed the measured gap by 0.3 eV on average.", "The remaining notes are on the crystal's structure and ground state.", "Nearly all the compounds of Am and Fr from which the hull is built are copies of like elements' compounds, so a missing competing phase is likelier than usual.", "A partly filled 5f shell has several states in r²SCAN, and a calculation can end in one that is up to 0.1 eV per atom above the lowest, with another gap and another ranking of the magnetic orders. In our tests against measurement, r²SCAN bound trivalent americium too weakly, by about 0.8 eV for each Am atom, and tetravalent by 0.4. So it can make americium divalent where it really isn't.", "The ground state's moments on americium are the spins alone, without the orbital moments that spin–orbit coupling brings. In trivalent americium, the usual kind, the orbital moment cancels the spin, so americium may really have no moment.", "r²SCAN puts the filled 5f levels of americium too high and the empty ones too low, so the real gap may be much wider than r²SCAN's, as it was by 1.5 to 2 eV in our tests of three dioxides.", "r²SCAN+rVV10 can choose the wrong magnetic order, or give one to a crystal that really has none."], "caution": "Some of these results are doubtful; see the notes after them.", "structure": {"cell": {"a": 10.781}, "sites": [["Fr", "8c", 0.25, 0.25, 0.25], ["Ag", "4a", 0, 0, 0], ["Am", "4b", 0.5, 0.5, 0.5], ["Cl", "24e", 0.2501, 0, 0]], "relaxed_in": "r²SCAN+rVV10", "starting_structure": "a guess, made by putting other elements into another crystal's structure, with its cell estimated from like compounds, by learned potentials and a fit to DFT's volumes"}, "values": {"refractive_index_at_long_wavelengths": 1.79, "electronic_permittivity": 3.2, "refractive_index_at_589_nm": 1.85, "abbe_number": null, "onset_of_direct_absorption_at_1_per_μm_eV": 2.55, "onset_above_band_gap_eV": 0.12, "onset_of_direct_absorption_at_10_per_μm_eV": 3.48, "direct_absorption_at_589_nm_per_μm": 0, "efficiency_of_an_ideal_solar_cell_0.5_μm_thick_by_direct_absorption_percent": 9.4}, "ground_state": {"method": "r²SCAN+rVV10", "program": "dft", "energy_above_hull_meV_per_atom": 0, "magnetic_order": "antiferromagnetic", "kind_of_order_is_decided_in_this_method": false}, "notes_on_the_results": {"notes": ["Every transition is moved up by 2.03 eV, which makes the least direct gap 2.45 eV, as in HSE06. The band gap in HSE06 is 2.43 eV, and without phonons nothing is absorbed between the two.", "The transition across r²SCAN+rVV10's least direct gap is forbidden or nearly so: its Kane energy 2|p|²/m is under 0.01 eV. No transition at that point up to 3.0 eV higher has a mean Kane energy of 1 eV.", "The polarisations' onsets lie close together: their spread, from where one reaches 1 per μm to where all do, is 0.05 eV.", "Up to 9 eV, the mean ε₂, smoothed by 0.1 eV, has peaks of 0.64 at 2.7 eV, 1.7 at 3.6 eV, 1.2 at 6.4 eV and 1.7 at 6.9 eV.", "The mean index rises by 0.1883 from 656 to 486 nm, for an Abbe number of 4.5, which doesn't count, since the crystal absorbs at or near those wavelengths.", "Sunlight (AM1.5G) offers 7.1 mA/cm² above the band gap of 2.43 eV, of which a film 500 nm thick on a mirror, with no reflection at its front, absorbs 4.8. With only the radiative loss of a perfect absorber with that gap, a film's efficiency would be 9.4%. That is as uncertain as the absorption near the edge.", "The shift exceeds the gap that it corrects, so the strength of the absorption near the edge is uncertain. Where that absorption is strong, the index is uncertain too, even at long wavelengths. In a magnet one shift for all transitions is crude, and those within an ion's own shell, which colour many such crystals, are missing. Its magnetic order, with its orbitals, has less symmetry than the given structure, and so adds to any difference between polarisations. Domains, or warmth, would average that part out. With Am, spin–orbit coupling could lower the edge by anything from almost nothing to about 1.2 eV, and no value from this spectrum is corrected for that. If p, d or f levels of Am form a band edge, spin–orbit coupling mixes them, which can brighten a weak or forbidden transition, though not one that parity forbids. r²SCAN+rVV10 misplaces the f levels of Am, so the transitions from or to them are unreliable.", "The order of its spins splits polarisations that the given structure makes alike, so the spread of the onsets is unsure, and the birefringence may owe something to that order.", "The remaining notes are on the crystal's structure and ground state.", "The magnetic order is undecided, since the lowest states are too close to rank with confidence.", "In its magnetic order, a distortion strains the crystal by up to 0.7% and shifts atoms by up to 0.03 Å, which is averaged out in the structure that is given.", "The ground state's band edges weren't searched for again with spin–orbit coupling, so its gap with that may be too wide."]}, "run_times": {"this_property": ["HSE06 single point with band energies, 2 runs (40 atoms, 6 k-points, bands at 3 k-points, spin-polarised): 68 min to 3.2 h each on 32 vCPUs.", "PBEsol+U single point, 2 runs (40 atoms, 4 k-points, spin-polarised): 29 to 52 s each on 16 vCPUs (Intel Xeon).", "PBEsol+U search for the lowest filling of the orbitals (40 atoms, 4 k-points, spin-polarised, light settings): 3.0 min on 16 vCPUs (Intel Xeon).", "r²SCAN+rVV10 single point with independent-particle optics (40 atoms, 36 k-points, 264 empty bands, k·p interpolation between the k-points, spin-polarised): 70 min on 32 vCPUs (AMD EPYC).", "r²SCAN+rVV10 single point with independent-particle optics (40 atoms, 36 k-points, 1 k-point for the optics, 100 empty bands, spin-polarised): 5.0 min on 16 vCPUs (Intel Xeon).", "Together these used 178 vCPU-hours."]}}